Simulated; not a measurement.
{"formula": "Ba2GaTiS5", "space_group": "Cmc2_1", "property": "orbital make-up of the electronic states", "method": {"name": "r²SCAN+rVV10, with Löwdin's projections of the states", "program": "our DFT code", "known_error": "In our tests on 61 crystals, our DFT code and VASP agreed within 0.05 eV on a centre and 1 point on a share nine times in ten, but another choice of orbitals often changes a share by 10 to 60% of itself, and typically moves a centre by 0.1 eV, or by 0.3 for an early metal's d and 0.7 for a metal's p."}, "notes": ["Our DFT code projects the states on free atoms' orbitals, made orthogonal by Löwdin's method, and our own script averages over energy, so counts and shares are approximate.", "A shell's centre is the mean energy of the middle 80% of its filled states, over all its element's atoms, and its marks are the means around their 10% and 90% points. Its count includes its share of the bonds, so a formally empty shell has one too.", "Energies are from the valence-band top, and states are counted down to −17 eV. A shell may have gaps between its marks, so its centre is a mean and needn't be a level. Weight in a distant band can pull a mark far out, and the centre too.", "The shares of the highest filled and the lowest empty state are means over any states that are degenerate with them. Those within 0.3 eV can differ, since a flatter band nearby can outweigh that state.", "The rest of the states lies in shells that aren't named, such as most elements' outer s, or in no orbital, as between the atoms. Most metals' empty p shells aren't projected on, so their neighbours' counts and shares take in part of that weight.", "The empty d shell of Ba is projected on for the shares, and not for the counts.", "The d shell of Ba is wide enough to take in part of the neighbours' states, so its weight in the filled states can be too high.", "These states are calculated without spin–orbit coupling, which would split Ba 5p.", "The remaining notes are on the crystal's structure and ground state.", "Without a U, the gap in r²SCAN+rVV10 of a compound with moments on an open d shell can be several times too narrow.", "r²SCAN+rVV10 can choose the wrong magnetic order, or give one to a crystal that really has none."], "values": {"filled_shells": {"Ba 5p": {"electrons_per_atom": 6.0, "centre_eV": -13.21, "lower_mark_eV": -14.2, "upper_mark_eV": -12.0}, "Ga 4s": {"electrons_per_atom": 1.0, "centre_eV": -8.96, "lower_mark_eV": -14.8, "upper_mark_eV": -6.1}, "Ga 4p": {"electrons_per_atom": 1.7, "centre_eV": null, "lower_mark_eV": null, "upper_mark_eV": -3.6}, "Ti 3d": {"electrons_per_atom": 2.6, "centre_eV": -2.38, "lower_mark_eV": -6.6, "upper_mark_eV": 0.0}, "S 3p": {"electrons_per_atom": 5.0, "centre_eV": -3.32, "lower_mark_eV": -5.4, "upper_mark_eV": -2.1}}, "shares_within_0.3_eV_of_the_valence_band_top_percent": {"Ti 3d": 86, "S 3p": 9, "Ba 5d": 2, "the rest": 2}, "shares_within_0.3_eV_of_the_conduction_band_bottom_percent": {"Ti 3d": 71, "S 3p": 11, "Ga 4s": 6, "Ba 5d": 5, "Ga 4p": 2, "the rest": 5}, "shares_of_the_highest_filled_state_percent": {"Ti 3d": 87, "S 3p": 9, "Ba 5d": 2, "the rest": 2}, "shares_of_the_lowest_empty_state_percent": {"Ga 4s": 33, "Ga 4p": 17, "S 3p": 16, "Ba 5d": 8, "Ti 3d": 6, "the rest": 20}}, "structure": {"cell": {"a": 3.944, "b": 17.7, "c": 12.508}, "sites": [["Ba", "4a", 0, 0.1211, 0], ["Ba", "4a", 0, 0.1352, 0.3802], ["Ga", "4a", 0, 0.4374, 0.2514], ["Ti", "4a", 0, 0.2118, 0.6675], ["S", "4a", 0, 0.0555, 0.6495], ["S", "4a", 0, 0.294, 0.0446], ["S", "4a", 0, 0.3122, 0.3061], ["S", "4a", 0, 0.343, 0.6859], ["S", "4a", 0, 0.5005, 0.4048]], "relaxed_in": "r²SCAN+rVV10", "starting_structure": "a calculated one from the Alexandria database"}, "ground_state": {"method": "r²SCAN+rVV10", "program": "our DFT code", "energy_above_hull_meV_per_atom": 46, "magnetic_order": "antiferromagnetic"}, "notes_on_the_results": {"notes": ["Part of Ga 4p lies far down, among the s bands, which pull its lower mark down to −14.1 eV, and can pull its centre too, which comes out at −7.71 eV, so neither is given as a value.", "The highest energy at which Ba 5p holds most of the states is −12.80 eV, with no empty range between that and the next filled states."]}, "run_times": {"this_property": ["Our DFT code, r²SCAN+rVV10 single point with density of states, 2 runs (18 atoms, 192 k-points, 1,125-point k-mesh for the density of states, spin-polarised): 6.5 to 9.1 min each on 16 vCPUs (AMD EPYC).", "Of these, the runs added for the analysis of the shells (methods run: r²SCAN+rVV10) used 2.4 vCPU-hours.", "Of these, the runs added for the analysis of the band edges (methods run: r²SCAN+rVV10) used 1.7 vCPU-hours.", "A calculation may also rest on runs that weren't added for it."]}}